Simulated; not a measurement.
{"formula": "Ac4Co3FeO12", "space_group": "P-1", "property": "electric field gradients and quadrupole couplings", "method": {"name": "r²SCAN+U (U = 2.3 eV on Co and 2.5 eV on Fe)", "program": "dft", "known_error": "In our tests on 74 crystals, none a known magnet or with a U, 83 quadrupole couplings lay typically 10% from the measured ones, but small ones can be far off, and in four salts with nearly degenerate d orbitals Fe's Mössbauer splittings were mostly 1.6 to 3 times too large."}, "notes": ["The gradients are for atoms at rest. Vzz is the tensor's principal value of largest size. A coupling is the size of eQVzz/h, for the isotope's tabulated quadrupole moment Q (Stone, IAEA, INDC(NDS)-0833, 2021). A site's number counts its element's sites in the structure's order.", "We haven't compared a gradient at Ac1 and Ac2 with measurement, so the known error doesn't cover it.", "The gradients are those of the magnetic state, whose order, uneven filling of the orbitals or slight distortion can give a site a gradient or an asymmetry that the structure's symmetry forbids. Where it makes a site's atoms differ, the largest is given. An NQR line leaves out the hyperfine field of that order, which would split it.", "The values leave out spin–orbit coupling.", "The remaining notes are on the crystal's structure and ground state.", "In our tests on oxides, the gap in r²SCAN with a U missed measured ones by 0.5 eV on average, and was about as often too wide as too narrow.", "r²SCAN+U can choose the wrong magnetic order, or give one to a crystal that really has none."], "caution": "Some of these results are doubtful; see the notes after them.", "values": {"sites": {"Co1": {"Vzz_1e21_V_per_m2": 9.75, "asymmetry": 0.37, "Vzz_axis": "at 59° to its shortest bond (to O)", "isotope": "59Co", "quadrupole_coupling_size_MHz": 99.1, "highest_NQR_line_MHz": 20.9}, "Co2": {"Vzz_1e21_V_per_m2": -3.01, "asymmetry": 0.19, "Vzz_axis": "at 15° to its shortest bond (to O)", "isotope": "59Co", "quadrupole_coupling_size_MHz": 30.6, "highest_NQR_line_MHz": 6.53}, "Co3": {"Vzz_1e21_V_per_m2": -13.3, "asymmetry": 0.37, "Vzz_axis": "at 76° to its shortest bond (to O)", "isotope": "59Co", "quadrupole_coupling_size_MHz": 135, "highest_NQR_line_MHz": 28.6}, "Fe": {"Vzz_1e21_V_per_m2": 2.15, "asymmetry": 0.11}, "Ac1": {"Vzz_1e21_V_per_m2": -4.77, "asymmetry": 0.85}, "Ac2": {"Vzz_1e21_V_per_m2": -3.72, "asymmetry": 0.65}, "O1": {"Vzz_1e21_V_per_m2": 8.39, "asymmetry": 0.09, "isotope": "17O", "quadrupole_coupling_size_MHz": 5.19, "highest_NQR_line_MHz": 1.55}, "O2": {"Vzz_1e21_V_per_m2": 7.18, "asymmetry": 0.02, "isotope": "17O", "quadrupole_coupling_size_MHz": 4.45, "highest_NQR_line_MHz": 1.33}, "O3": {"Vzz_1e21_V_per_m2": 10.0, "asymmetry": 0.12, "isotope": "17O", "quadrupole_coupling_size_MHz": 6.2, "highest_NQR_line_MHz": 1.86}, "O4": {"Vzz_1e21_V_per_m2": 7.21, "asymmetry": 0.02, "isotope": "17O", "quadrupole_coupling_size_MHz": 4.46, "highest_NQR_line_MHz": 1.34}, "O5": {"Vzz_1e21_V_per_m2": 10.1, "asymmetry": 0.11, "isotope": "17O", "quadrupole_coupling_size_MHz": 6.22, "highest_NQR_line_MHz": 1.86}, "O6": {"Vzz_1e21_V_per_m2": 9.59, "asymmetry": 0.01, "isotope": "17O", "quadrupole_coupling_size_MHz": 5.94, "highest_NQR_line_MHz": 1.78}}}, "structure": {"cell": {"a": 5.532, "b": 5.555, "c": 7.87, "alpha": 90.05, "beta": 89.81, "gamma": 89.97}, "sites": [["Co", "1a", 0, 0, 0], ["Co", "1b", 0, 0, 0.5], ["Co", "1e", 0.5, 0.5, 0], ["Fe", "1h", 0.5, 0.5, 0.5], ["Ac", "2i", -0.0008, 0.4975, 0.2492], ["Ac", "2i", 0.5013, 0.0012, 0.751], ["O", "2i", -0.0019, 0.0226, 0.2553], ["O", "2i", 0.2315, 0.7362, 0.4876], ["O", "2i", 0.2503, 0.266, 0.99], ["O", "2i", 0.264, 0.2313, 0.5098], ["O", "2i", 0.2651, 0.749, 0.0123], ["O", "2i", 0.4979, 0.5211, 0.7526]], "relaxed_in": "r²SCAN+U (U = 2.3 eV on Co and 2.5 eV on Fe)", "starting_structure": "a guess, made by putting other elements into another crystal's structure, and relaxing or resizing it with learned potentials"}, "ground_state": {"method": "r²SCAN+U", "program": "dft", "energy_above_hull_meV_per_atom": 6, "magnetic_order": "ferromagnetic"}, "notes_on_the_results": {"notes": ["By Löwdin's projections, Co1's d orbitals hold 7.18 electrons, and dxy + dx²−y² − (dxz + dyz)/2 − dz² is +0.36, with z along the axis of Vzz; Co2's d orbitals hold 7.22 electrons, and dxy + dx²−y² − (dxz + dyz)/2 − dz² is −0.08, with z along the axis of Vzz; Co3's d orbitals hold 7.10 electrons, and dxy + dx²−y² − (dxz + dyz)/2 − dz² is −0.52, with z along the axis of Vzz. These counts move charge from anions to cations, so they compare only between sites with like neighbours, and to about 0.03 electron. A positive imbalance makes Vzz more positive, but uneven p orbitals, which aren't counted, often outweigh it.", "Where the asymmetry is near 1, Vzz's sign and axis say little.", "The remaining notes are on the crystal's structure and ground state.", "The electrons with a U may settle in several states, and this is the lowest that a search found in this cell."]}, "run_times": {"this_property": ["r²SCAN+U single point with electric field gradients (20 atoms, 196 k-points, spin-polarised): 3.9 min on 16 vCPUs (Intel Xeon).", "r²SCAN+U single point (20 atoms, 196 k-points, spin-polarised): 4.9 min on 16 vCPUs (Intel Xeon).", "Together these used 2.3 vCPU-hours."]}}